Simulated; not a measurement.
{"property": "hyperfine couplings of a paramagnetic defect, as ESR and ENDOR would see them", "host": "monoclinic HfO₂", "formula": "HfO2", "defect": "Y on a site of Hf next to an interstitial H", "symbol": "Y_Hf–H_i", "charge": -1, "spin_S": "1/2", "method": "Every coupling is calculated by DFT, and not measured, in the plane-wave PAW program VASP 6.6.1 (a patched build), with the tensors as in Szász, Hornos, Marsman and Gali (Phys. Rev. B 88, 075202). Each is under its method's name: the screened hybrid HSE06; DD-PBE0, an unscreened hybrid with a share of 1/ε∞ = 0.22 of exact exchange (with ε∞ from r²SCAN in our DFT code); the meta-GGA r²SCAN; or the GGA PBEsol. With less exact exchange a trapped carrier tends to spread further. The cell has 144 sites, on r²SCAN's lattice from our DFT code, with the Γ point alone, a cutoff of 400 eV and the PAW files H, Hf_sv, O and Y_sv. The starting structure and the spin came from an earlier search over sites, shapes and spins, in r²SCAN and HSE06 in our DFT code. HSE06 relaxed it at that spin, aiming at forces under 0.05 eV/Å. Each method was then made self-consistent at that one structure and spin, from HSE06's orbitals. The contact term includes VASP's perturbative term for the core's polarisation at O, which VASP finds with a GGA's potential in every method. It leaves out the frozen core's polarisation at Hf and Y. No quadrupole coupling is given for Hf, as the field gradient there depends too much on the PAW file or on spin–orbit coupling. The calculation is scalar-relativistic, with no spin–orbit coupling, and so has no g shift and no orbital term. It has no vibrations either. Nuclear spins, moments and abundances are from EasySpin's table, after Stone (IAEA INDC(NDS)-0658 and 0650).", "lab_check": "Couplings of a host's own d metal, or of a guest like it, with spin in its d shell are hardly checked, and may be as poor as those of other transition metals. For transition-metal guests' own nuclei, the method missed its check against 28 measured couplings: HSE06's median error in a coupling's size was 39%, with 8 within 30%. DD-PBE0's was 39%, r²SCAN's 51% and PBEsol's 48%. Even the 16 d³ and d⁵ ions of V to Fe, which have little orbital moment, were all too small in size in HSE06, by 30 to 57%. The 5 d⁷ and d⁸ ions of Co, Ni and Cu, whose orbital term is left out, were all too large, by 15 to 216%. For nuclei other than transition-metal guests' own, the method passed its check against 73 measured couplings of 45 centres: HSE06's median error in a coupling's size was 7%, with 65 within 30%. DD-PBE0's was 7%, r²SCAN's 10% and PBEsol's 19%. HSE06's median error in 16 measured quadrupole couplings' sizes was 8%, and 58 of 71 centres had the point group of their source's model. Signs weren't checked, and many of the measured values were read from abstracts or from others' tables. Another 8 measured centres have no finished calculation.", "known_error": "In tests in HSE06 on a few centres, the largest coupling of the atom with the most spin changed by up to 7% in a cell twice as large (5 centres, in SiC, AlN, Si₃N₄ and HfO₂), by up to 3% with a higher cutoff and finer grids (9 centres), and by under 1% when relaxed further (10). In the first two of those tests, weaker couplings changed by up to 11% and 6%. All of those were at the Γ point. For five more centres in smaller cells of InGaZnO₄, In₂O₃ and ZnO, three of them at a mean-value point, the higher cutoff and finer grids changed none by over 4%. In narrower gaps the spin reaches further, and the errors are larger: for Se⁺ in Si, in PBEsol, 512 sites on a mesh changed the nearest Si's coupling by about 20%, and a weaker one by over a factor of two. Each PAW file was tested on a few small radicals or free ions, against all-electron X2C in PySCF in the same functional, with the coupling's operator by our own code. Each isotope below has VASP's error in a for the worst test with s-like spin, and for the worst with pure p or d spin, whose a comes from polarisation alone, where there was such a test. Those errors are percentages of the all-electron HSE06 value, and a positive one lies on the side away from zero. With p or d spin, much of r²SCAN's and PBEsol's difference from HSE06 in a is this error in the core's treatment, so b and the atoms' spins compare the functionals more fairly. The field gradients weren't tested in that way. Quadrupole couplings of B, Zn, Ga, Ge and In may be somewhat off. Searching 61 defects again, with three times the random moves, found a lower state at 7 of their 183 stable charges (4%).", "definitions": "Couplings are for H = S·A·I, with the state's whole spin S, and include the sign of the isotope's magnetic moment. The isotropic part a is the contact term. The axial part b is half of the dipolar principal value of largest size, so an axial tensor has a + 2b along its axis and a − b across it. At g = 2, 28.0 MHz splits a line by 1 mT. Vzz is the electric field gradient's principal value of largest size, and η is |Vxx − Vyy|/|Vzz|. In the methods other than HSE06, b and Vzz are from the principal values whose axes lie nearest to HSE06's. An atom's spin is the net spin, in electrons, of all the space that is nearer to it than to any other atom, so a vacancy's is shared among its neighbours. The parts by angular momentum are those within its PAW sphere, which misses much of a diffuse orbital and can take in some of a neighbour's. Places are in Å from the defect's middle. They and the axes are in the Cartesian frame of the primitive cell below. A small v is a vacancy.", "notes": ["In the search this charge was never the lowest, at any Fermi level in the gap, so it would be seen only out of equilibrium, as after light or irradiation.", "Spin lies in the d shell of Hf. Except in high-spin d⁵ and octahedral d³, the missing orbital term can change its couplings by up to a factor of three, or even their sign."], "structure_in_HSE06": {"in_words": "One H lies between the sites, with 1 O at 0.98 Å. One Y lies on a 7-fold site of Hf, with 7 O at 2.15 to 2.35 Å and 1 H at 2.73 Å. Those two atoms are 2.73 Å apart.", "atoms_as_element_x_y_z_spin": ["H -0.41 -1.30 0.04 0.01", "Y 0.41 1.30 -0.04 0.00", "O -0.75 -0.55 0.57 0.01", "O -1.26 -2.84 -0.38 0.05", "O -1.48 2.28 -0.32 0.00", "O 1.11 2.78 1.46 0.00", "O 1.55 2.84 -1.26 0.00", "O -0.39 0.54 -2.03 0.00", "O 2.03 0.05 -1.08 0.00", "O 1.03 -2.51 1.38 0.00", "Hf -2.70 -1.52 0.45 0.31", "O 1.52 0.13 1.67 0.00", "O 1.46 -2.41 -1.24 0.00", "Hf -0.04 -0.99 2.62 0.01", "O -1.82 -2.03 2.31 0.02", "Hf 0.39 -3.99 -0.05 0.01"]}, "spin_on_all_atoms_by_element": {"HSE06": {"H": 0.01, "Hf": 0.64, "O": 0.35, "Y": 0.0}, "DD-PBE0": {"H": 0.01, "Hf": 0.63, "O": 0.35, "Y": 0.0}, "r²SCAN": {"H": 0.01, "Hf": 0.64, "O": 0.35, "Y": 0.0}, "PBEsol": {"H": 0.01, "Hf": 0.62, "O": 0.36, "Y": 0.0}}, "isotopes": {"¹H": {"I": "1/2", "γ/2π_MHz/T": 42.577, "natural_abundance_percent": 99.9885, "tests_on_radicals": {"with s-like spin": {"all_electron_a_in_HSE06_MHz": 1440, "VASP's_error_percent": {"HSE06": 0, "r²SCAN": 1, "PBEsol": 0}}}}, "⁸⁹Y": {"I": "1/2", "γ/2π_MHz/T": -2.095, "natural_abundance_percent": 100.0, "tests_on_radicals": {"with pure d spin": "none", "with s-like spin": {"all_electron_a_in_HSE06_MHz": -782, "VASP's_error_percent": {"HSE06": 3, "r²SCAN": 4, "PBEsol": 3}}, "VASP's_error_in_b_in_HSE06_percent": 8}}, "¹⁷⁷Hf": {"I": "7/2", "γ/2π_MHz/T": 1.728, "Q_barn": 3.37, "natural_abundance_percent": 18.6, "tests_on_radicals": {"with pure d spin": "none", "with s-like spin": {"all_electron_a_in_HSE06_MHz": 511, "VASP's_error_percent": {"HSE06": 10, "r²SCAN": 10, "PBEsol": 12}}, "VASP's_error_in_b_in_HSE06_percent": -7}}, "¹⁷O": {"I": "5/2", "γ/2π_MHz/T": -5.774, "Q_barn": -0.0256, "natural_abundance_percent": 0.038, "tests_on_radicals": {"with s-like spin": {"all_electron_a_in_HSE06_MHz": -275, "VASP's_error_percent": {"HSE06": 3, "r²SCAN": 15, "PBEsol": 6}}, "with pure p spin": {"all_electron_a_in_HSE06_MHz": -58.8, "VASP's_error_percent": {"HSE06": 5, "r²SCAN": 69, "PBEsol": 19}}, "VASP's_error_in_b_in_HSE06_percent": 2}}}, "about_the_shells": "No symmetry was imposed on the runs. The approximate point group has those of the crystal's operations that keep the nearby atoms within 0.07 Å (0.2 Å in a flexible network, if its bonds match), and the main spins and their couplings within 15%, in HSE06 or on a mesh if one was run. Spins and tensors are averaged over it, since the supercell and its k-point often have less symmetry than the defect. Where they split like nuclei by more than that, the group found is too low. A shell is the nuclei of one element that lie about as far from the defect's middle and whose principal values match within about 5% of the largest, by symmetry or by chance. Its values are their mean, and its place, neighbours and axis are those of one of them. Only the defect's own atoms, those with the most spin and the most strongly coupled are given, and none that lies nearly as close to the defect's image in the next cell. The values are for one frozen structure, whose spin can be gathered on fewer atoms than ESR finds. A real centre that hops or tunnels between like distortions shows their average, and one on another of the host's sites may differ.", "approximate_point_group": "C1", "shells": [{"nucleus": "¹H", "count": 1, "role": "the defect's own", "place_Å": "-0.41 -1.30 0.04", "from_the_nearest_atom_with_the_most_spin_Å": 2.33, "neighbours": "1 O at 0.98 Å, 1 Hf at 2.33 Å and 1 Y at 2.73 Å", "spin_on_each_atom": {"HSE06": 0.012, "DD-PBE0": 0.012, "r²SCAN": 0.011, "PBEsol": 0.013}, "spin_in_its_sphere_in_HSE06": {"s": 0.002}, "isotropic_a_MHz": {"HSE06": 8.29, "DD-PBE0": 8.36, "r²SCAN": 8.84, "PBEsol": 8.08}, "axial_b_MHz": {"HSE06": 2.14, "DD-PBE0": 2.1, "r²SCAN": 1.95, "PBEsol": 1.75}, "principal_values_in_HSE06_MHz": [12.6, 6.72, 5.58], "axis_of_b_in_HSE06": "0.97 0.20 -0.17"}, {"nucleus": "⁸⁹Y", "count": 1, "role": "the defect's own", "place_Å": "0.41 1.30 -0.04", "from_the_nearest_atom_with_the_most_spin_Å": 4.23, "neighbours": "7 O at 2.15 to 2.35 Å and 1 H at 2.73 Å", "spin_on_each_atom": {"HSE06": 0.0, "DD-PBE0": 0.0, "r²SCAN": 0.0, "PBEsol": 0.0}, "isotropic_a_MHz": {"HSE06": 0.0, "DD-PBE0": 0.0, "r²SCAN": 0.03, "PBEsol": 0.06}, "axial_b_MHz": {"HSE06": -0.03, "DD-PBE0": -0.03, "r²SCAN": -0.03, "PBEsol": -0.04}, "principal_values_in_HSE06_MHz": [-0.06, 0.04, 0.02]}, {"nucleus": "¹⁷⁷Hf", "count": 1, "role": "the one with the most spin in HSE06", "place_Å": "-2.70 -1.52 0.45", "neighbours": "7 O at 2.12 to 2.24 Å and 1 H at 2.33 Å", "spin_on_each_atom": {"HSE06": 0.308, "DD-PBE0": 0.302, "r²SCAN": 0.286, "PBEsol": 0.243}, "spin_in_its_sphere_in_HSE06": {"s": 0.002, "p": 0.003, "d": 0.271}, "isotropic_a_MHz": {"HSE06": -15.1, "DD-PBE0": -12.4, "r²SCAN": -16.1}, "axial_b_MHz": {"HSE06": 7.44, "DD-PBE0": 7.58, "r²SCAN": 5.56, "PBEsol": 6.6}, "principal_values_in_HSE06_MHz": [-26.9, -18.1, -0.19], "axis_of_b_in_HSE06": "0.03 1.00 -0.07"}, {"nucleus": "¹⁷⁷Hf", "count": 1, "place_Å": "-4.69 -3.96 -0.02", "from_the_nearest_atom_with_the_most_spin_Å": 3.19, "neighbours": "7 O at 2.07 to 2.25 Å", "spin_on_each_atom": {"HSE06": 0.164, "DD-PBE0": 0.163, "r²SCAN": 0.157, "PBEsol": 0.142}, "spin_in_its_sphere_in_HSE06": {"s": 0.001, "p": 0.003, "d": 0.135}, "isotropic_a_MHz": {"HSE06": -18.6, "DD-PBE0": -17.6, "r²SCAN": -25.1, "PBEsol": -10.6}, "axial_b_MHz": {"HSE06": 5.91, "DD-PBE0": 6.02, "r²SCAN": 5.14, "PBEsol": 5.52}, "principal_values_in_HSE06_MHz": [-25.9, -23.2, -6.82], "axis_of_b_in_HSE06": "0.98 0.20 0.07"}, {"nucleus": "¹⁷⁷Hf", "count": 1, "place_Å": "-5.18 -0.93 2.60", "from_the_nearest_atom_with_the_most_spin_Å": 3.34, "neighbours": "7 O at 2.05 to 2.23 Å", "spin_on_each_atom": {"HSE06": 0.032, "DD-PBE0": 0.032, "r²SCAN": 0.035, "PBEsol": 0.041}, "spin_in_its_sphere_in_HSE06": {"s": 0.001, "d": 0.03}, "isotropic_a_MHz": {"HSE06": 17.1, "DD-PBE0": 17.4, "r²SCAN": 12.4, "PBEsol": 15.5}, "axial_b_MHz": {"HSE06": -0.86, "DD-PBE0": -0.89, "r²SCAN": -0.85, "PBEsol": -1.1}, "principal_values_in_HSE06_MHz": [18.1, 17.9, 15.4], "axis_of_b_in_HSE06": "-0.26 -0.56 0.79"}, {"nucleus": "¹⁷⁷Hf", "count": 1, "place_Å": "-5.17 -6.12 2.57", "from_the_nearest_atom_with_the_most_spin_Å": 5.64, "neighbours": "7 O at 2.04 to 2.26 Å", "spin_on_each_atom": {"HSE06": 0.009, "DD-PBE0": 0.009, "r²SCAN": 0.011, "PBEsol": 0.013}, "spin_in_its_sphere_in_HSE06": {"d": 0.008}, "isotropic_a_MHz": {"HSE06": 16.1, "DD-PBE0": 16.5, "r²SCAN": 14.8, "PBEsol": 17.1}, "axial_b_MHz": {"HSE06": -0.4, "DD-PBE0": -0.41, "r²SCAN": -0.39, "PBEsol": -0.5}, "principal_values_in_HSE06_MHz": [16.7, 16.3, 15.3], "axis_of_b_in_HSE06": "0.57 0.02 0.82"}, {"nucleus": "¹⁷O", "count": 1, "place_Å": "-4.29 -2.49 1.48", "from_the_nearest_atom_with_the_most_spin_Å": 2.13, "neighbours": "4 Hf at 2.12 to 2.29 Å", "spin_on_each_atom": {"HSE06": 0.087, "DD-PBE0": 0.087, "r²SCAN": 0.083, "PBEsol": 0.077}, "spin_in_its_sphere_in_HSE06": {"p": 0.02}, "isotropic_a_MHz": {"HSE06": -2.65, "DD-PBE0": -2.6, "r²SCAN": -8.07, "PBEsol": -0.19}, "core's_part_of_a_in_HSE06_MHz": 3.88, "axial_b_MHz": {"HSE06": -7.0, "DD-PBE0": -6.99, "r²SCAN": -6.82, "PBEsol": -6.04}, "principal_values_in_HSE06_MHz": [-16.7, 5.2, 3.5], "axis_of_b_in_HSE06": "-0.66 0.67 0.34", "quadrupole_coupling_eQVzz/h_MHz": {"HSE06": -0.37, "DD-PBE0": -0.37, "r²SCAN": -0.35, "PBEsol": -0.29}, "η_in_HSE06": 0.81}, {"nucleus": "¹⁷⁷Hf", "count": 1, "place_Å": "-4.30 -0.94 -2.65", "from_the_nearest_atom_with_the_most_spin_Å": 3.54, "neighbours": "7 O at 2.05 to 2.24 Å", "spin_on_each_atom": {"HSE06": 0.011, "DD-PBE0": 0.011, "r²SCAN": 0.013, "PBEsol": 0.015}, "spin_in_its_sphere_in_HSE06": {"d": 0.01}, "isotropic_a_MHz": {"HSE06": 13.5, "DD-PBE0": 13.5, "r²SCAN": 11.2, "PBEsol": 12.9}, "axial_b_MHz": {"HSE06": -0.39, "DD-PBE0": -0.39, "r²SCAN": -0.38, "PBEsol": -0.42}, "principal_values_in_HSE06_MHz": [13.9, 13.8, 12.7], "axis_of_b_in_HSE06": "0.43 0.76 0.49"}], "agreement_between_methods": {"about": "Each is against HSE06. The overlap is 1 − Σ|s − s′|/Σ(|s| + |s′|) over all atoms, and is 1 where their spins are the same. The counts and the mean are over the shells above that have a principal value of 5 MHz or more in HSE06, and the mean is of the changes' sizes, in the principal value whose axis lies nearest to that of HSE06's largest. DD-PBE0 has nearly HSE06's share of exact exchange in this host, so their agreement is little test.", "DD-PBE0": {"overlap_of_the_atoms'_spins": 0.99, "shells_with_the_same_sign_of_a": "7 of 7", "same_strongest_shell": false, "mean_change_in_the_largest_principal_value_percent": 3}, "r²SCAN": {"overlap_of_the_atoms'_spins": 0.96, "shells_with_the_same_sign_of_a": "7 of 7", "same_strongest_shell": false, "mean_change_in_the_largest_principal_value_percent": 15}, "PBEsol": {"overlap_of_the_atoms'_spins": 0.89, "shells_with_the_same_sign_of_a": "6 of 7", "same_strongest_shell": false, "mean_change_in_the_largest_principal_value_percent": 23}}, "host_crystal": {"space_group": "P2_1/c", "primitive_cell_Å": ["5.1136 0.0000 -0.0068", "0.0000 5.1816 0.0000", "-0.8647 0.0000 5.2237"], "supercell_matrix": [[-1, 2, -1], [1, 2, 1], [2, -1, -1]], "nearest_image_Å": 12.4}, "run_times": ["a rough start in PBEsol or PBEsol+U, an HSE06 relaxation, and the couplings in HSE06 and then in the three other methods, in VASP (145 atoms): 9,093 s on 16 vCPUs (AMD EPYC)."]}